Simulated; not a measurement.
{"material": "TiN(001) on HfO₂(110) (polar orthorhombic hafnia structure)", "family": "metal films on oxides and halides", "design": {"metal": "TiN(001)", "substrate": "o-HfO2(110)"}, "interface": "TiN(001) on HfO₂(110) (polar orthorhombic hafnia structure)", "metal_structure": "rock salt", "model": "A clean film on a clean face, at 0 K. It is strained to a common cell with at least six of its atoms to a layer, and never to a smaller one or a multiple of that, even where the two lattices match, so it usually meets the face at many different sites. The work of adhesion is the work to part them, or twice the metal's surface energy if that is less. The contact angle follows from it by the Young–Dupré equation.", "method": "r²SCAN+rVV10 with PAW at 450 eV, in the DFT code. The learned potential PET-MAD searched for the face's reconstruction and the film's placing, and DFT relaxed the lowest that it found, with the ceramic's lower half held and the film's outer layers rigid. There is no dipole correction. Each material's crystal and surface energy, and an insulator's band edges, were calculated once beforehand, and aren't among this design's timed runs.", "check_against_measurements": {"summary": "The work of adhesion was compared with published wetting, mostly read at second hand (Harding 1970, Ogino 1973, Li 1992, Gladkikh 2015, and others). Nearly all is of liquid drops, whose works were divided by 0.78, the median ratio of the liquids' measured tensions to the calculated surface energies. On 46 pairs, changes were 0.73 J/m² off, against 0.84 for predicting none, but changes of substrate alone were no better than predicting none, and Fe, Co and Ni on silica came out about 1 J/m² too low. So the least change is supported only for a change of metal. A single contact angle, fitted to all pairs, does better, at 0.60. Pairs that reacted in the laboratory were left out, though some are allowed here, such as Ti on MgO. The angle was not scored, and the height and the barrier are unchecked. Three pairs that were found later, on Y₂O₃ and BaTiO₃, were missed by 0.4 to 0.6 J/m², and leave those figures nearly as they are. Only 16 of the listed crystals were compared, so the rest are unchecked, as are films of Sb, Bi and compounds.", "properties": {"work of adhesion": {"bar": "missed, with an error in a change of 0.73 J/m² where at most 0.45 was allowed, and 73% of signs right where 80% were needed", "least_change_taken_as_resolved": "0.8 J/m²"}}, "failed": {"a work of adhesion's change between two substrates": "an error in a change of 0.68 J/m², against a bar of 0.45 and 0.60 for predicting no change"}}, "warnings": ["The film is perfectly ordered, and none of its elements is let gather at a face. Its contact angle is only formal."], "work_of_adhesion_J_per_m2": 1.56, "work_to_part_J_per_m2": 1.56, "work_to_part_before_sides_relax_J_per_m2": 2.73, "work_to_part_by_PET_MAD_J_per_m2": 1.11, "given_back_as_sides_relax_J_per_m2": {"film": 0.35, "ceramic": 0.82}, "contact_angle_degrees": 97, "metal_surface_energy_J_per_m2": 1.78, "ceramic_surface_energy_mean_of_both_faces_J_per_m2": 2.02, "first_layer_above_highest_ceramic_atom_angstrom": 1.98, "first_layer_to_nearest_ceramic_atom": {"N–O": {"least_angstrom": 2.53, "mean_angstrom": 2.81, "film_atoms": 12, "film_atoms_near_the_least": 7, "near_means_within_angstrom": 0.35}, "N–Hf": {"least_angstrom": 2.1, "mean_angstrom": 2.94, "film_atoms": 12, "film_atoms_near_the_least": 4, "near_means_within_angstrom": 0.35}, "Ti–O": {"least_angstrom": 2.0, "mean_angstrom": 2.44, "film_atoms": 12, "film_atoms_near_the_least": 7, "near_means_within_angstrom": 0.35}, "Ti–Hf": {"least_angstrom": 2.89, "mean_angstrom": 3.11, "film_atoms": 12, "film_atoms_near_the_least": 9, "near_means_within_angstrom": 0.35}}, "in_the_top_angstrom_of_a_cell_of_the_bare_face": "4 O and 2 Hf", "area_angstrom2": 109.7, "film_principal_strains": [0.0406, -0.0158], "angle_as_laid_between_film_shortest_in_plane_bond_and_face_shortest_repeat_degrees": 8.2, "k_mesh": [3, 2, 1], "electron_barrier_with_HSE06_edges_eV": 1.99, "ceramic_HSE06_gap_on_its_mesh_eV": 6.14, "barrier_range_over_the_middle_atoms_eV": 0.81, "barrier_definition": "The bulk's HSE06 conduction edge, lined up on the electrostatic potential at the slab's middle atoms, less the slab's r²SCAN+rVV10 Fermi level. The range is the span of those atoms' line-ups. That span is between single sites of a thin, relaxed slab, and isn't the mean's error. In 173 test designs the innermost atoms alone moved the mean by at most about 0.25 eV.", "bulk_HSE06_and_r2SCAN_edges_seconds_on_16_CPUs": 103, "crystals": ["HfO₂ is indexed in Pca21, with a = 5.230 Å, b = 5.018 Å, c = 5.045 Å, as DFT relaxed it. It started from the Materials Project's entry mp-685097, which PET-MAD relaxed first."], "structure_relaxed_by_PET_MAD": {"cell_angstrom": [[-7.248, 5.045, 0.0], [-7.248, -10.09, 0.0], [0.0, 0.0, 28.893]], "elements": ["O", "O", "O", "O", "O", "O", "O", "O", "O", "Hf", "Hf", "Hf", "Hf", "Hf", "Hf", "O", "O", "O", "O", "O", "O", "Hf", "Hf", "Hf", "Hf", "Hf", "Hf", "O", "O", "O", "O", "O", "O", "O", "O", "O", "O", "O", "O", "O", "O", "O", "O", "O", "O", "Hf", "Hf", "Hf", "Hf", "Hf", "Hf", "O", "O", "O", "O", "O", "O", "Hf", "Hf", "Hf", "Hf", "Hf", "Hf", "O", "O", "O", "O", "O", "O", "O", "O", "O", "O", "O", "O", "O", "O", "O", "O", "O", "O", "Hf", "Hf", "Hf", "Hf", "Hf", "Hf", "O", "O", "O", "O", "O", "O", "Hf", "Hf", "Hf", "Hf", "Hf", "Hf", "O", "O", "O", "O", "O", "O", "O", "O", "O", "Ti", "Ti", "Ti", "Ti", "Ti", "Ti", "Ti", "Ti", "Ti", "Ti", "Ti", "Ti", "N", "N", "N", "N", "N", "N", "N", "N", "N", "N", "N", "N", "Ti", "Ti", "Ti", "Ti", "Ti", "Ti", "Ti", "Ti", "Ti", "Ti", "Ti", "Ti", "N", "N", "N", "N", "N", "N", "N", "N", "N", "N", "N", "N", "Ti", "Ti", "Ti", "Ti", "Ti", "Ti", "Ti", "Ti", "Ti", "Ti", "Ti", "Ti", "N", "N", "N", "N", "N", "N", "N", "N", "N", "N", "N", "N", "Ti", "Ti", "Ti", "Ti", "Ti", "Ti", "Ti", "Ti", "Ti", "Ti", "Ti", "Ti", "N", "N", "N", "N", "N", "N", "N", "N", "N", "N", "N", "N"], "positions_angstrom": [[-9.702, -3.844, 5.5], [-2.454, 1.201, 5.5], [-9.702, 1.201, 5.5], [-6.848, -6.695, 5.515], [-6.848, 3.395, 5.515], [-6.848, -1.65, 5.515], [-9.609, -1.231, 5.672], [-9.609, -6.276, 5.672], [-2.361, -1.231, 5.672], [-11.287, -5.038, 5.947], [-4.039, 0.007, 5.947], [-4.039, -5.038, 5.947], [-7.954, -5.118, 5.973], [-0.706, -0.073, 5.973], [-7.954, -0.073, 5.973], [-13.192, -4.218, 6.04], [-5.944, 0.827, 6.04], [-5.944, -4.218, 6.04], [-11.689, -1.812, 6.796], [-11.689, -6.856, 6.796], [-4.441, -1.812, 6.796], [-9.733, -2.536, 7.228], [-9.733, -7.581, 7.228], [-2.484, -2.536, 7.228], [-6.286, -7.548, 7.247], [-6.286, 2.542, 7.247], [-6.286, -2.503, 7.247], [-8.044, -3.778, 7.596], [-8.044, -8.823, 7.596], [-8.044, 1.267, 7.596], [-10.879, -4.327, 7.706], [-3.631, 0.718, 7.706], [-3.631, -4.327, 7.706], [-8.005, -1.235, 7.702], [-8.005, -6.28, 7.702], [-8.005, 3.81, 7.702], [-13.146, -3.79, 9.059], [-5.897, 1.255, 9.059], [-5.897, -3.79, 9.059], [-10.331, -1.828, 9.101], [-10.331, -6.873, 9.101], [-3.083, -1.828, 9.101], [-5.81, -6.303, 9.154], [-5.81, 3.787, 9.154], [-5.81, -1.258, 9.154], [-7.61, -5.029, 9.394], [-0.362, 0.016, 9.394], [-7.61, 0.016, 9.394], [-11.4, -5.066, 9.566], [-4.152, -0.022, 9.566], [-4.152, -5.066, 9.566], [-9.432, -4.352, 9.977], [-2.184, 0.693, 9.977], [-9.432, 0.693, 9.977], [-7.914, -1.842, 10.406], [-7.911, -6.868, 10.48], [-7.909, 3.402, 10.716], [-5.951, -7.534, 10.807], [-5.964, 2.46, 10.817], [-5.997, -2.539, 10.838], [-9.721, -2.525, 10.963], [-9.752, -7.562, 11.036], [-2.512, -2.562, 11.038], [-11.534, -3.765, 11.238], [-4.46, 1.16, 11.192], [-4.345, -3.781, 11.218], [-7.005, -9.302, 11.239], [-7.141, 0.733, 11.31], [-7.009, -4.358, 11.368], [-11.427, -1.246, 11.312], [-11.47, -6.314, 11.391], [-4.156, -1.288, 11.347], [-9.246, -3.751, 12.729], [-2.936, 1.572, 12.891], [-9.586, 1.261, 12.753], [-6.195, -6.691, 12.776], [-6.456, 2.838, 12.812], [-6.374, -1.695, 12.67], [-9.326, -1.26, 12.694], [-9.188, -6.311, 12.77], [-2.114, -1.098, 12.908], [-10.927, -4.945, 13.046], [-4.042, -0.043, 13.004], [-3.878, -5.063, 12.99], [-7.543, -5.039, 13.247], [-0.161, -0.368, 12.791], [-7.824, 0.136, 13.175], [-12.857, -4.834, 13.582], [-5.817, 0.476, 13.934], [-5.53, -4.213, 13.822], [-11.333, -3.059, 14.058], [-11.517, -7.569, 15.074], [-4.103, -1.674, 14.667], [-9.447, -2.446, 14.432], [-9.436, -7.552, 14.571], [-2.047, -1.614, 14.96], [-6.117, -7.942, 14.324], [-6.208, 2.301, 14.794], [-6.09, -2.343, 14.549], [-7.745, -3.619, 14.771], [-7.832, -8.708, 13.744], [-8.257, 1.572, 14.883], [-10.038, -5.36, 14.93], [-2.42, 0.466, 15.169], [-3.29, -5.751, 14.91], [-7.761, -1.169, 14.758], [-7.525, -6.544, 15.006], [-7.294, 4.036, 15.004], [-9.912, -5.155, 16.88], [-8.051, -2.685, 17.185], [-6.268, -0.118, 17.227], [-11.631, -7.651, 17.117], [-7.411, -6.774, 17.079], [-5.66, -4.373, 17.218], [-3.966, -1.828, 17.175], [-9.389, -9.42, 17.079], [-12.24, -3.454, 17.23], [-10.514, -0.879, 16.963], [-8.692, 1.442, 17.114], [-14.037, -5.85, 17.076], [-10.122, -3.02, 16.851], [-8.388, -0.532, 17.161], [-6.506, 1.998, 16.99], [-11.989, -5.528, 17.072], [-7.763, -4.746, 17.172], [-6.006, -2.248, 16.913], [-4.211, 0.28, 17.161], [-9.539, -7.294, 16.97], [-5.337, -6.412, 17.007], [-3.569, -3.895, 17.062], [-1.812, -1.449, 17.068], [-7.084, -8.884, 16.954], [-11.984, -5.575, 19.187], [-10.164, -3.049, 19.148], [-8.414, -0.538, 19.204], [-6.551, 2.021, 19.15], [-9.571, -7.261, 19.152], [-7.807, -4.769, 19.209], [-5.962, -2.223, 19.16], [-4.142, 0.315, 19.21], [-7.166, -8.936, 19.151], [-5.34, -6.424, 19.181], [-3.529, -3.909, 19.182], [-1.749, -1.385, 19.162], [-9.885, -5.161, 19.117], [-8.07, -2.649, 19.179], [-6.27, -0.109, 19.188], [-11.683, -7.671, 19.181], [-7.462, -6.844, 19.161], [-5.658, -4.326, 19.187], [-3.856, -1.806, 19.192], [-9.28, -9.369, 19.167], [-12.285, -3.472, 19.182], [-10.494, -0.959, 19.134], [-8.669, 1.564, 19.162], [-14.113, -5.985, 19.137], [-9.884, -5.159, 21.281], [-8.072, -2.636, 21.281], [-6.26, -0.114, 21.281], [-11.696, -7.681, 21.281], [-7.468, -6.84, 21.281], [-5.656, -4.318, 21.281], [-3.844, -1.795, 21.281], [-9.28, -9.363, 21.281], [-12.3, -3.477, 21.281], [-10.488, -0.955, 21.281], [-8.676, 1.568, 21.281], [-14.112, -6.0, 21.281], [-10.186, -3.057, 21.281], [-8.374, -0.534, 21.281], [-6.562, 1.988, 21.281], [-11.998, -5.579, 21.281], [-7.77, -4.738, 21.281], [-5.958, -2.216, 21.281], [-4.146, 0.307, 21.281], [-9.582, -7.261, 21.281], [-5.354, -6.42, 21.281], [-3.542, -3.898, 21.281], [-1.73, -1.375, 21.281], [-7.166, -8.942, 21.281], [-11.998, -5.579, 23.393], [-10.186, -3.057, 23.393], [-8.374, -0.534, 23.393], [-6.562, 1.988, 23.393], [-9.582, -7.261, 23.393], [-7.77, -4.738, 23.393], [-5.958, -2.216, 23.393], [-4.146, 0.307, 23.393], [-7.166, -8.942, 23.393], [-5.354, -6.42, 23.393], [-3.542, -3.898, 23.393], [-1.73, -1.375, 23.393], [-9.884, -5.159, 23.393], [-8.072, -2.636, 23.393], [-6.26, -0.114, 23.393], [-11.696, -7.681, 23.393], [-7.468, -6.84, 23.393], [-5.656, -4.318, 23.393], [-3.844, -1.795, 23.393], [-9.28, -9.363, 23.393], [-12.3, -3.477, 23.393], [-10.488, -0.955, 23.393], [-8.676, 1.568, 23.393], [-14.112, -6.0, 23.393]]}, "structure_relaxed_by_DFT": {"cell_angstrom": [[-7.248, 5.045, 0.0], [-7.248, -10.09, 0.0], [0.0, 0.0, 28.893]], "elements": ["O", "O", "O", "O", "O", "O", "O", "O", "O", "Hf", "Hf", "Hf", "Hf", "Hf", "Hf", "O", "O", "O", "O", "O", "O", "Hf", "Hf", "Hf", "Hf", "Hf", "Hf", "O", "O", "O", "O", "O", "O", "O", "O", "O", "O", "O", "O", "O", "O", "O", "O", "O", "O", "Hf", "Hf", "Hf", "Hf", "Hf", "Hf", "O", "O", "O", "O", "O", "O", "Hf", "Hf", "Hf", "Hf", "Hf", "Hf", "O", "O", "O", "O", "O", "O", "O", "O", "O", "O", "O", "O", "O", "O", "O", "O", "O", "O", "Hf", "Hf", "Hf", "Hf", "Hf", "Hf", "O", "O", "O", "O", "O", "O", "Hf", "Hf", "Hf", "Hf", "Hf", "Hf", "O", "O", "O", "O", "O", "O", "O", "O", "O", "Ti", "Ti", "Ti", "Ti", "Ti", "Ti", "Ti", "Ti", "Ti", "Ti", "Ti", "Ti", "N", "N", "N", "N", "N", "N", "N", "N", "N", "N", "N", "N", "Ti", "Ti", "Ti", "Ti", "Ti", "Ti", "Ti", "Ti", "Ti", "Ti", "Ti", "Ti", "N", "N", "N", "N", "N", "N", "N", "N", "N", "N", "N", "N", "Ti", "Ti", "Ti", "Ti", "Ti", "Ti", "Ti", "Ti", "Ti", "Ti", "Ti", "Ti", "N", "N", "N", "N", "N", "N", "N", "N", "N", "N", "N", "N", "Ti", "Ti", "Ti", "Ti", "Ti", "Ti", "Ti", "Ti", "Ti", "Ti", "Ti", "Ti", "N", "N", "N", "N", "N", "N", "N", "N", "N", "N", "N", "N"], "positions_angstrom": [[-9.702, -3.844, 5.5], [-2.454, 1.201, 5.5], [-9.702, 1.201, 5.5], [-6.848, -6.695, 5.515], [-6.848, 3.395, 5.515], [-6.848, -1.65, 5.515], [-9.609, -1.231, 5.672], [-9.609, -6.276, 5.672], [-2.361, -1.231, 5.672], [-11.287, -5.038, 5.947], [-4.039, 0.007, 5.947], [-4.039, -5.038, 5.947], [-7.954, -5.118, 5.973], [-0.706, -0.073, 5.973], [-7.954, -0.073, 5.973], [-13.192, -4.218, 6.04], [-5.944, 0.827, 6.04], [-5.944, -4.218, 6.04], [-11.689, -1.812, 6.796], [-11.689, -6.856, 6.796], [-4.441, -1.812, 6.796], [-9.733, -2.536, 7.228], [-9.733, -7.581, 7.228], [-2.484, -2.536, 7.228], [-6.286, -7.548, 7.247], [-6.286, 2.542, 7.247], [-6.286, -2.503, 7.247], [-8.044, -3.778, 7.596], [-8.044, -8.823, 7.596], [-8.044, 1.267, 7.596], [-10.879, -4.327, 7.706], [-3.631, 0.718, 7.706], [-3.631, -4.327, 7.706], [-8.005, -1.235, 7.702], [-8.005, -6.28, 7.702], [-8.005, 3.81, 7.702], [-13.146, -3.79, 9.059], [-5.897, 1.255, 9.059], [-5.897, -3.79, 9.059], [-10.331, -1.828, 9.101], [-10.331, -6.873, 9.101], [-3.083, -1.828, 9.101], [-5.81, -6.303, 9.154], [-5.81, 3.787, 9.154], [-5.81, -1.258, 9.154], [-7.61, -5.029, 9.394], [-0.362, 0.016, 9.394], [-7.61, 0.016, 9.394], [-11.4, -5.066, 9.566], [-4.152, -0.022, 9.566], [-4.152, -5.066, 9.566], [-9.432, -4.352, 9.977], [-2.184, 0.693, 9.977], [-9.432, 0.693, 9.977], [-7.924, -1.864, 10.352], [-7.906, -6.889, 10.432], [-7.92, 3.36, 10.623], [-5.955, -7.524, 10.83], [-5.966, 2.456, 10.83], [-6.008, -2.54, 10.864], [-9.716, -2.522, 10.986], [-9.748, -7.554, 11.039], [-2.523, -2.546, 11.076], [-11.541, -3.759, 11.2], [-4.45, 1.171, 11.176], [-4.353, -3.776, 11.192], [-6.988, -9.319, 11.234], [-7.13, 0.707, 11.294], [-6.996, -4.385, 11.332], [-11.42, -1.245, 11.29], [-11.463, -6.306, 11.371], [-4.176, -1.274, 11.374], [-9.226, -3.757, 12.7], [-2.862, 1.564, 12.822], [-9.612, 1.244, 12.737], [-6.183, -6.681, 12.753], [-6.454, 2.855, 12.77], [-6.458, -1.731, 12.652], [-9.323, -1.267, 12.668], [-9.17, -6.307, 12.719], [-2.088, -1.135, 12.835], [-10.926, -4.945, 13.032], [-3.983, -0.02, 13.06], [-3.896, -5.095, 12.997], [-7.55, -5.044, 13.266], [-0.156, -0.343, 12.831], [-7.837, 0.108, 13.176], [-12.841, -4.816, 13.595], [-5.804, 0.448, 13.905], [-5.529, -4.218, 13.824], [-11.334, -3.001, 13.914], [-11.501, -7.542, 14.936], [-4.104, -1.702, 14.613], [-9.462, -2.48, 14.447], [-9.424, -7.546, 14.544], [-2.054, -1.67, 14.923], [-6.095, -7.93, 14.35], [-6.197, 2.289, 14.762], [-6.088, -2.348, 14.549], [-7.746, -3.621, 14.763], [-7.81, -8.682, 13.752], [-8.225, 1.548, 14.801], [-10.018, -5.313, 14.859], [-2.5, 0.419, 15.013], [-3.28, -5.749, 14.867], [-7.774, -1.185, 14.753], [-7.514, -6.494, 14.943], [-7.308, 4.022, 14.935], [-9.895, -5.153, 16.846], [-8.022, -2.669, 17.093], [-6.236, -0.114, 17.13], [-11.608, -7.617, 17.035], [-7.408, -6.784, 17.006], [-5.635, -4.379, 17.126], [-3.981, -1.836, 17.067], [-9.434, -9.446, 16.982], [-12.192, -3.455, 17.126], [-10.494, -0.865, 16.913], [-8.67, 1.445, 17.052], [-14.017, -5.837, 16.988], [-10.094, -3.01, 16.765], [-8.378, -0.527, 17.12], [-6.496, 2.014, 16.921], [-11.972, -5.531, 17.024], [-7.742, -4.746, 17.134], [-6.002, -2.253, 16.824], [-4.198, 0.283, 17.088], [-9.52, -7.301, 16.856], [-5.324, -6.408, 16.958], [-3.538, -3.888, 16.999], [-1.784, -1.438, 16.993], [-7.064, -8.881, 16.858], [-11.949, -5.571, 19.124], [-10.138, -3.036, 19.062], [-8.401, -0.526, 19.136], [-6.538, 2.038, 19.041], [-9.564, -7.263, 19.035], [-7.806, -4.767, 19.136], [-5.933, -2.215, 19.04], [-4.117, 0.328, 19.134], [-7.174, -8.937, 19.042], [-5.321, -6.42, 19.107], [-3.505, -3.898, 19.108], [-1.746, -1.379, 19.05], [-9.869, -5.152, 19.048], [-8.049, -2.636, 19.089], [-6.25, -0.098, 19.092], [-11.68, -7.665, 19.094], [-7.446, -6.838, 19.077], [-5.646, -4.322, 19.094], [-3.84, -1.794, 19.104], [-9.274, -9.363, 19.073], [-12.279, -3.466, 19.08], [-10.48, -0.952, 19.065], [-8.655, 1.572, 19.089], [-14.096, -5.97, 19.058], [-9.874, -5.151, 21.195], [-8.062, -2.629, 21.195], [-6.25, -0.106, 21.195], [-11.686, -7.674, 21.195], [-7.458, -6.833, 21.195], [-5.646, -4.311, 21.195], [-3.833, -1.788, 21.195], [-9.27, -9.355, 21.195], [-12.29, -3.47, 21.195], [-10.478, -0.947, 21.195], [-8.666, 1.575, 21.195], [-14.102, -5.992, 21.195], [-10.176, -3.049, 21.195], [-8.364, -0.527, 21.195], [-6.552, 1.996, 21.195], [-11.988, -5.572, 21.195], [-7.76, -4.731, 21.195], [-5.948, -2.209, 21.195], [-4.135, 0.314, 21.195], [-9.572, -7.253, 21.195], [-5.344, -6.413, 21.195], [-3.531, -3.89, 21.195], [-1.719, -1.368, 21.195], [-7.156, -8.935, 21.195], [-11.988, -5.572, 23.308], [-10.176, -3.049, 23.308], [-8.364, -0.527, 23.308], [-6.552, 1.996, 23.308], [-9.572, -7.253, 23.308], [-7.76, -4.731, 23.308], [-5.948, -2.208, 23.308], [-4.135, 0.314, 23.308], [-7.156, -8.935, 23.308], [-5.344, -6.413, 23.308], [-3.531, -3.89, 23.308], [-1.719, -1.368, 23.308], [-9.874, -5.151, 23.308], [-8.062, -2.629, 23.308], [-6.25, -0.106, 23.308], [-11.686, -7.674, 23.308], [-7.458, -6.833, 23.308], [-5.646, -4.311, 23.308], [-3.833, -1.788, 23.308], [-9.27, -9.355, 23.308], [-12.29, -3.47, 23.308], [-10.478, -0.947, 23.308], [-8.666, 1.575, 23.308], [-14.102, -5.992, 23.308]]}, "notes_on_the_results": {"warnings": ["Relaxed from where they part, the two sides would give 1.82 J/m². The work to part is less, since a side lies lower when it's relaxed as it was first made."]}, "run_times": ["search of a film's placings with PET-MAD (204 atoms): 362 s on 16 vCPUs (AMD EPYC).", "r²SCAN+rVV10 relaxation of a slab, 5 runs (96 to 204 atoms): 46 to 1,804 s each on 16 vCPUs (AMD EPYC, Intel Xeon).", "r²SCAN+rVV10 levels of a slab (204 atoms): 188 s on 16 vCPUs (AMD EPYC)."]}